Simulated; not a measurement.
{"formula": "CoGe", "space_group": "Pnma", "property": "relaxed structure and formation energy", "method": {"name": "r²SCAN", "program": "dft", "known_error": "On alloys and other crystals with few anions or none in our tests, it missed measured formation enthalpies by 0.05 eV per atom and volumes by 1.5% on average."}, "notes": ["A learned potential took the relaxation's first steps, and DFT finished it. No distortion of lower symmetry was looked for, except any that an order of spins or orbitals brings, so the crystal may be unstable against one.", "The hull is built from a list of measured and predicted phases of these elements, in the same method. Most of those were relaxed by a learned potential and then loosely by DFT, which in a few left the potential's cell as it was.", "In our tests the cohesive energies of 22 transition metals missed by 0.4 eV per atom on average, and a compound carries its elements' errors in proportion.", "The formation energy is relative to ferromagnetic fcc Co (lower in r²SCAN than its usual form) and diamond Ge.", "r²SCAN puts the magnetic metals Cr, Fe and Co too low in energy beside many of their compounds, so one that has been made can seem unstable, most of all where that element is among its competing phases. In our tests, the formation energies of CoSb, Co₂P, Zr₂Co, HfCo₂, FeGe, FeSi and Cr₃Si lay about 0.1 to 0.2 eV per atom above measured ones, but those of Pt's alloys with Cr or Fe (CrPt₃, FePt, FePt₃ and Fe₃Pt) lay about as far below.", "r²SCAN can choose the wrong magnetic order, or give one to a crystal that really has none."], "caution": "Some of these results are doubtful; see the notes after them.", "values": {"formation_energy_eV_per_atom": -0.104, "energy_above_hull_meV_per_atom": 0, "cohesive_energy_eV_per_atom": 4.41, "band_gap_eV": 0.17, "gap_is_direct": false, "least_direct_gap_eV": 0.21, "density_g_per_cm3": 8.37, "volume_Å3_per_atom": 13.05, "magnetic_order": "antiferromagnetic", "kind_of_order_is_decided_in_this_method": true, "net_moment_μB_per_formula_unit": 0.0, "dimensions_of_bonding": 3, "is_polar": false, "nearest_neighbours_Å": {"Co–Ge": 2.33}, "neighbours": {"Co": "6 Ge at 2.33 to 2.48 Å and 4 Co (2 at 2.81 and 2 at 2.88 Å)", "Ge": "6 Co at 2.33 to 2.48 Å and 2 Ge at 2.76 Å"}, "lowest_mixture_of_other_formulas": [{"formula": "Co4Ge5", "space_group": "P-4c2", "share_of_atoms": 0.643, "formation_energy_eV_per_atom": -0.02, "structure_is_by_analogy": true}, {"formula": "Co3Ge2", "space_group": "R-3m", "share_of_atoms": 0.357, "formation_energy_eV_per_atom": -0.025, "structure_is_from": "OQMD"}], "energy_above_that_mixture_meV_per_atom": -83}, "measured": ["Measured on CoGe (P213): band gap 0 eV (metallic, no gap).", "Measured on CoGe (Ni3Sn4 type, C2/m): density 8.24 g/cm³ (pycnometric)."], "structure": {"cell": {"a": 5.472, "b": 3.121, "c": 6.115}, "sites": [["Co", "4c", 0.0026, 0.25, 0.1984], ["Ge", "4c", 0.1947, 0.25, 0.5659]], "relaxed_in": "r²SCAN", "before_relaxation": {"source": "a calculated one from the Alexandria database", "space_group": "Pnma", "cell": {"a": 5.407, "b": 3.203, "c": 6.113}, "sites": [["Co", "4c", 0.0046, 0.25, 0.2017], ["Ge", "4c", 0.1968, 0.25, 0.5691]]}}, "notes_on_the_results": {"notes": ["One compound that might be among its lowest competing phases, Co₁₉Ge₁₂ (structure by analogy, space group C2, with 31 atoms in its primitive cell), went uncalculated, so the energy above the hull may be too low.", "Another structure of this formula, one from the Materials Project in space group P2_13, lies 85 meV per atom above the crystal.", "The relaxed crystal is itself among the listed phases, one built by analogy with a form of NiGe.", "The band gap is indirect, from a point near k = (0, 0.3, 0) to a point near k = (0, 0.22, 0). At their nearest, the two edges' k-points lie 0.17 Å⁻¹ apart. The least direct gap lies at a point near k = (0, 0.29, 0). Here k is in the reciprocal axes of the conventional cell.", "Calculated moments can open a gap as narrow as this crystal's in one that is really a metal, as r²SCAN's do in TaSe₂, though a real gap may also be wider."]}, "run_times": {"relaxation_and_ground_state": ["The learned potential PET-OMat, first guess at the structure, which DFT may not use (8 atoms): 11 s on 4 vCPUs (AMD EPYC).", "r²SCAN single point, 9 runs (8 atoms): from 9 s (450 k-points, light settings) to 59 s (360 k-points, spin-polarised) on 4 vCPUs (AMD EPYC), summing to 4.3 min.", "r²SCAN single point, 11 runs (spin-polarised): from 15 s (8 atoms, 450 k-points, light settings) to 91 s (16 atoms, 240 k-points, light settings) on 16 vCPUs, summing to 9.0 min.", "r²SCAN relaxation, 7 runs: from 19 s (8 atoms, 360 k-points, 9 steps) to 17 min (16 atoms, 200 k-points, spin-polarised, 6 steps) on 16 vCPUs, summing to 30 min.", "r²SCAN single point with band energies (8 atoms, 360 k-points, bands at 206 k-points, spin-polarised): 33 s on 16 vCPUs (AMD EPYC).", "r²SCAN single point with band energies, 2 runs (8 atoms, 360 k-points, spin-polarised): 83 s (bands at 7 k-points) and 91 s (bands at 15 k-points) on 4 vCPUs (AMD EPYC).", "Together these used 11 vCPU-hours."]}}